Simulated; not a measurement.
{"formula": "Ba2TeS", "space_group": "Pmmn", "property": "Bader charges", "method": {"name": "r²SCAN+rVV10, with Bader's analysis of the density", "program": "our DFT code", "known_error": "In our tests on over 100 crystals, our DFT code's and VASP's mean charges of an element differed by 0.01 e in the median, and by about 0.3 e at most, in perchlorates, where our DFT code's match a calculation with all the electrons."}, "notes": ["A Bader charge is not an oxidation state: in a salt it's usually smaller, and in an alloy it also counts how the atoms share the space.", "Our own script averages the atoms' charges, and gives any maximum of the density on a bond between two like atoms of a non-metal or metalloid to those atoms.", "The values leave out spin–orbit coupling.", "The remaining notes are on the crystal's structure and ground state.", "The gap in r²SCAN+rVV10 is typically 20 to 30% too narrow, by our tests.", "With spin–orbit coupling a gap in r²SCAN+rVV10 is usually too narrow, so it needn't be nearer the real one than the gap without."], "caution": "The crystal's structure or ground state is in some doubt; see the notes after the results.", "structure": {"origin_choice": 2, "cell": {"a": 4.695, "b": 6.762, "c": 9.523}, "sites": [["Ba", "2a", 0.25, 0.25, 0.1067], ["Ba", "2a", 0.25, 0.25, 0.6462], ["Te", "2b", 0.25, 0.75, 0.6264], ["S", "2b", 0.25, 0.75, 0.1186]], "relaxed_in": "r²SCAN+rVV10", "starting_structure": "a calculated one from the Open Quantum Materials Database"}, "values": {"mean_charges_e": {"Ba": 1.44, "Te": -1.39, "S": -1.48}, "mean_basin_volumes_Å3": {"Ba": 28.9, "Te": 53.0, "S": 40.3}}, "ground_state": {"method": "r²SCAN+rVV10", "program": "our DFT code", "energy_above_hull_meV_per_atom": 40, "magnetic_order": "none"}, "notes_on_the_results": {"notes": ["The remaining notes are on the crystal's structure and ground state.", "Another structure of this formula, one from Alexandria in space group R-3m, lies 9 meV per atom below the crystal."]}, "run_times": {"this_property": ["Our DFT code, r²SCAN+rVV10 single point with Bader charges (8 atoms, 120 k-points): 23 s on 4 vCPUs (AMD EPYC)."]}}